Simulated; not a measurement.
{"series": "Exchange of OEt in M(OEt)3 with H2O, in the gas", "what_changes": "the central atom, M", "about": "These values are gathered from the members' own records, and the series may have further members that aren't given here. A pair of members is compared in the methods that have both. The methods disagree on it if two put it in opposite orders, each by more than any stated margin, and it's otherwise too close to tell if one is within that margin. Signs are counted likewise. A percentage is null where the mean size is within the margin. Agreement between methods doesn't show that they're right.", "quantities": [{"quantity": "the reaction's enthalpy at 298 K, in kJ/mol", "methods_and_checks": ["Single points, in Gaussian bases, on PBE0-D3(BJ) structures, with shared vibrational and spin–orbit terms. CCSD(T) is in a triple-zeta basis, with MP2's correction to quadruple zeta. A member may never have been made. The check that follows covers only the members that are marked as within it. On 30 measured exchange enthalpies (nearly all the mean, per ligand, of replacing all of a centre's halides, methyls or hydrides with HF or water), ωB97M-V is off by a mean of 5 kJ/mol (11%), and passes the marks that were set beforehand."], "members": [{"member": "Sc(OEt)3", "ωB97M-V": 6.8, "PBE0-D3(BJ)": 10.1, "r²SCAN-D4": 9.9, "ωB97M(2)": 9.0, "CCSD(T)": 11.4}, {"member": "Y(OEt)3", "ωB97M-V": 4.4, "PBE0-D3(BJ)": 7.4, "r²SCAN-D4": 6.5, "ωB97M(2)": 6.2, "CCSD(T)": 8.3}, {"member": "La(OEt)3", "ωB97M-V": 4.9, "PBE0-D3(BJ)": 8.6, "r²SCAN-D4": 7.9, "ωB97M(2)": 7.0, "CCSD(T)": 8.9}, {"member": "B(OEt)3", "ωB97M-V": 7.0, "PBE0-D3(BJ)": 5.0, "r²SCAN-D4": 5.5, "ωB97M(2)": 7.3, "CCSD(T)": 8.7}, {"member": "Al(OEt)3", "ωB97M-V": -0.7, "PBE0-D3(BJ)": -0.3, "r²SCAN-D4": -1.1, "ωB97M(2)": -1.0, "CCSD(T)": 0.0}, {"member": "Ga(OEt)3", "ωB97M-V": 0.8, "PBE0-D3(BJ)": 0.4, "r²SCAN-D4": 1.2, "ωB97M(2)": 1.4, "CCSD(T)": 3.0}, {"member": "In(OEt)3", "ωB97M-V": 0.9, "PBE0-D3(BJ)": 1.6, "r²SCAN-D4": 2.4, "ωB97M(2)": 2.0, "CCSD(T)": 4.0}, {"member": "P(OEt)3", "ωB97M-V": 10.0, "PBE0-D3(BJ)": 9.4, "r²SCAN-D4": 8.8, "ωB97M(2)": 11.3, "CCSD(T)": 12.9}, {"member": "As(OEt)3", "ωB97M-V": 1.0, "PBE0-D3(BJ)": 0.9, "r²SCAN-D4": 1.6, "ωB97M(2)": 3.5, "CCSD(T)": 5.6}, {"member": "Sb(OEt)3", "ωB97M-V": 2.2, "PBE0-D3(BJ)": 1.3, "r²SCAN-D4": 0.6, "ωB97M(2)": 3.6, "CCSD(T)": 6.1}, {"member": "Bi(OEt)3", "ωB97M-V": 2.3, "PBE0-D3(BJ)": 1.9, "r²SCAN-D4": 0.8, "ωB97M(2)": 4.3, "CCSD(T)": 6.7}], "agreement": {"margin": 4.0, "all methods": {"on_each_member's_sign": {"agree": 5, "disagree": 0, "too_close_to_tell": 6}, "on_each_pair's_order": {"agree": 17, "disagree": 0, "too_close_to_tell": 38}}, "PBE0-D3(BJ) against ωB97M-V": {"on_each_member's_sign": {"agree": 5, "disagree": 0, "too_close_to_tell": 6}, "on_each_pair's_order": {"agree": 18, "disagree": 0, "too_close_to_tell": 37}, "mean_difference": 0.609, "mean_absolute_difference_as_percent_of_the_mean_size": null, "mean_absolute_difference_in_changes_between_members_as_percent_of_their_mean_size": null}, "r²SCAN-D4 against ωB97M-V": {"on_each_member's_sign": {"agree": 5, "disagree": 0, "too_close_to_tell": 6}, "on_each_pair's_order": {"agree": 19, "disagree": 0, "too_close_to_tell": 36}, "mean_difference": 0.409, "mean_absolute_difference_as_percent_of_the_mean_size": null, "mean_absolute_difference_in_changes_between_members_as_percent_of_their_mean_size": null}, "ωB97M(2) against ωB97M-V": {"on_each_member's_sign": {"agree": 5, "disagree": 0, "too_close_to_tell": 6}, "on_each_pair's_order": {"agree": 20, "disagree": 0, "too_close_to_tell": 35}, "mean_difference": 1.36, "mean_absolute_difference_as_percent_of_the_mean_size": null, "mean_absolute_difference_in_changes_between_members_as_percent_of_their_mean_size": null}, "CCSD(T) against ωB97M-V": {"on_each_member's_sign": {"agree": 5, "disagree": 0, "too_close_to_tell": 6}, "on_each_pair's_order": {"agree": 19, "disagree": 0, "too_close_to_tell": 36}, "mean_difference": 3.27, "mean_absolute_difference_as_percent_of_the_mean_size": null, "mean_absolute_difference_in_changes_between_members_as_percent_of_their_mean_size": null}}}, {"quantity": "the saddle point's enthalpy over the separate reactants at 298 K, in kJ/mol", "methods_and_checks": ["Single points, in Gaussian bases, on PBE0-D3(BJ) structures, with shared vibrational and spin–orbit terms. CCSD(T) is in a triple-zeta basis, with MP2's correction to quadruple zeta. A member may never have been made. The check that follows covers only the members that are marked as within it. A check on 9 measured activation energies (of β-hydride elimination from alkyls of B, Al and Ga, and of the decay of SiH4, Si2H6 and GeH4) missed its marks, as only 5 gave a saddle in PBE0. With ωB97M-V added for such saddles, 9 of the same cases give one, and ωB97M-V is off by a mean of 10 kJ/mol (6.3%), and most on Si2H6, whose saddle lies under its products. Its changes between like molecules are 83% off, and too few are clear for a verdict. Any complex of the two reactants isn't calculated here. Where a Lewis acid meets a base such as NH3 or H2O, the barrier from their complex can be higher by 100 kJ/mol or more."], "members": [{"member": "Sc(OEt)3", "note": "The saddle lies below the separate reactants, which first bind to each other. In enthalpy the saddle lies below the separate products, so parting those takes more than this barrier.", "ωB97M-V": -70.3, "PBE0-D3(BJ)": -74.6, "r²SCAN-D4": -77.8, "ωB97M(2)": -70.7, "CCSD(T)": -75.4}, {"member": "Y(OEt)3", "note": "The saddle lies below the separate reactants, which first bind to each other. In enthalpy the saddle lies below the separate products, so parting those takes more than this barrier.", "ωB97M-V": -77.3, "PBE0-D3(BJ)": -81.2, "r²SCAN-D4": -85.5, "ωB97M(2)": -76.3, "CCSD(T)": -78.8}, {"member": "La(OEt)3", "note": "The saddle lies below the separate reactants, which first bind to each other. In enthalpy the saddle lies below the separate products, so parting those takes more than this barrier.", "ωB97M-V": -64.5, "PBE0-D3(BJ)": -64.9, "r²SCAN-D4": -65.8, "ωB97M(2)": -64.0, "CCSD(T)": -65.5}, {"member": "B(OEt)3", "ωB97M-V": 90.0, "PBE0-D3(BJ)": 84.5, "r²SCAN-D4": 81.5, "ωB97M(2)": 94.7, "CCSD(T)": 95.7}, {"member": "Al(OEt)3", "note": "The saddle lies below the separate reactants, which first bind to each other. In enthalpy the saddle lies below the separate products, so parting those takes more than this barrier.", "ωB97M-V": -64.4, "PBE0-D3(BJ)": -71.2, "r²SCAN-D4": -77.0, "ωB97M(2)": -60.6, "CCSD(T)": -61.9}, {"member": "Ga(OEt)3", "note": "The saddle lies below the separate reactants, which first bind to each other. In enthalpy the saddle lies below the separate products, so parting those takes more than this barrier.", "ωB97M-V": -36.1, "PBE0-D3(BJ)": -40.9, "r²SCAN-D4": -46.7, "ωB97M(2)": -33.0, "CCSD(T)": -33.9}, {"member": "In(OEt)3", "note": "The saddle lies below the separate reactants, which first bind to each other. In enthalpy the saddle lies below the separate products, so parting those takes more than this barrier.", "ωB97M-V": -54.5, "PBE0-D3(BJ)": -56.8, "r²SCAN-D4": -62.8, "ωB97M(2)": -51.0, "CCSD(T)": -50.7}, {"member": "P(OEt)3", "ωB97M-V": 152.5, "PBE0-D3(BJ)": 149.8, "r²SCAN-D4": 138.1, "ωB97M(2)": 157.2, "CCSD(T)": 162.0}, {"member": "As(OEt)3", "note": "PBE0-D3(BJ) gave no saddle here that could be followed down to both sides, so for this barrier the structures and vibrations of the saddle and the reactants are ωB97M-V's.", "ωB97M-V": 95.2, "PBE0-D3(BJ)": 90.8, "r²SCAN-D4": 83.0, "ωB97M(2)": 99.9, "CCSD(T)": 103.3}, {"member": "Sb(OEt)3", "ωB97M-V": 39.1, "PBE0-D3(BJ)": 33.0, "r²SCAN-D4": 25.0, "ωB97M(2)": 42.1, "CCSD(T)": 43.7}, {"member": "Bi(OEt)3", "ωB97M-V": 13.8, "PBE0-D3(BJ)": 7.5, "r²SCAN-D4": -1.9, "ωB97M(2)": 17.3, "CCSD(T)": 18.6}], "agreement": {"margin": 4.0, "all methods": {"on_each_member's_sign": {"agree": 10, "disagree": 0, "too_close_to_tell": 1}, "on_each_pair's_order": {"agree": 50, "disagree": 0, "too_close_to_tell": 5}}, "PBE0-D3(BJ) against ωB97M-V": {"on_each_member's_sign": {"agree": 11, "disagree": 0}, "on_each_pair's_order": {"agree": 53, "disagree": 0, "too_close_to_tell": 2}, "mean_difference": -4.32, "mean_absolute_difference_as_percent_of_the_mean_size": 6.3, "mean_absolute_difference_in_changes_between_members_as_percent_of_their_mean_size": 2.4}, "r²SCAN-D4 against ωB97M-V": {"on_each_member's_sign": {"agree": 10, "disagree": 0, "too_close_to_tell": 1}, "on_each_pair's_order": {"agree": 51, "disagree": 0, "too_close_to_tell": 4}, "mean_difference": -10.3, "mean_absolute_difference_as_percent_of_the_mean_size": 15.0, "mean_absolute_difference_in_changes_between_members_as_percent_of_their_mean_size": 5.1}, "ωB97M(2) against ωB97M-V": {"on_each_member's_sign": {"agree": 11, "disagree": 0}, "on_each_pair's_order": {"agree": 54, "disagree": 0, "too_close_to_tell": 1}, "mean_difference": 2.92, "mean_absolute_difference_as_percent_of_the_mean_size": 4.3, "mean_absolute_difference_in_changes_between_members_as_percent_of_their_mean_size": 2.2}, "CCSD(T) against ωB97M-V": {"on_each_member's_sign": {"agree": 11, "disagree": 0}, "on_each_pair's_order": {"agree": 53, "disagree": 0, "too_close_to_tell": 2}, "mean_difference": 3.05, "mean_absolute_difference_as_percent_of_the_mean_size": 6.4, "mean_absolute_difference_in_changes_between_members_as_percent_of_their_mean_size": 5.4}}}]}